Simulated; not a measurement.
{"conductor": "TiC (rock salt)", "boundary": "Σ13 (320)[001] symmetric tilt boundary", "disorientation_deg": 22.6, "series": ["The resistance of grain boundaries in TiC (rock salt): symmetric tilt about [001]", "The resistance of the Σ13 (320)[001] symmetric tilt boundary in cubic conductors"], "method": "Landauer transmission at zero bias between two semi-infinite perfect crystals, from plane-wave PAW DFT in our DFT code, in r²SCAN, PBEsol and LAK (the meta-GGA of Lebeda, Aschebrock and Kümmel), all on one structure. The junction's potential comes from a slab of 228 atoms, with about 25 Å or more of each crystal, k-points that span 57 Å or more, Fermi–Dirac occupations at 300 K and no search for lower electronic states. Each crystal's potential comes from a bulk run of its own. The plane waves fade out smoothly around 390 eV in r²SCAN, 390 eV in PBEsol and 570 eV in LAK. The conductance per area, G, is averaged over the electrons' energies at 300 K, with the atoms at rest, and is summed over 1,350 inequivalent k-points in r²SCAN, which the program refined. With G₁ and G₂ the perfect crystals' ballistic conductances, the specific resistance is 1/G − (1/G₁ + 1/G₂)/2, a formula that takes the arriving electrons' directions to be randomised. 1 fΩ m² is 10⁻¹⁵ Ω m². In r²SCAN, PBEsol and LAK we left out the program's second self-consistent run, at 300 K and on refined k-points.", "structure_found_by": "The clean boundary is flat, ordered and at 0 K. 412 trials on interatomic potentials, ranked by the learned potential PET-MAD, proposed its forms, at the crystal's own composition. r²SCAN relaxed the best in a periodic bicrystal, whose boundaries are about 12 Å apart, and this is the lowest that ended soundly, or the simplest that ties with it. It was then set between two perfect crystals at r²SCAN's lattice, which were held at the offset of that bicrystal's grains, and r²SCAN relaxed the 18 Å between them again, in a slab with about 7 Å or more of each.", "tests": "On 15 ordered grain boundaries in 11 conductors, 25 Å of each crystal in the slab changed the resistance by at most 0.5%. Relaxing a region about 10 Å thicker around each of those boundaries changed its resistance by at most 2%. As a second code, SIESTA with TBtrans repeated 200 of our smaller ordered boundaries in PBEsol, on the same structures and by the same formula. Of those, 95 had a guest, and 183 were drawn at random. It gave no result on 2 more. Our DFT code's whole resistance differed from SIESTA's by a median 1.3%, and by at most 20%.", "lab_check": "We found no usable measurement of the resistance of a boundary or fault in such a compound. On elemental metals' clean boundaries this method missed its lab check, as in earlier studies, since real polycrystals resisted up to several times as much.", "results": {"r²SCAN": {"specific_resistance_fOhm_m2": 6.96, "conductance_per_fOhm_m2": 0.09909, "perfect_crystal's_ballistic_conductance_per_fOhm_m2": 0.32, "percent_of_channels_reflected": 69.0, "program's_estimate_of_the_k_sum's_error_in_the_conductance_percent": 0.8}, "PBEsol": {"specific_resistance_fOhm_m2": 6.63, "conductance_per_fOhm_m2": 0.1024, "perfect_crystal's_ballistic_conductance_per_fOhm_m2": 0.319, "percent_of_channels_reflected": 67.9, "program's_estimate_of_the_k_sum's_error_in_the_conductance_percent": 0.7}, "LAK": {"specific_resistance_fOhm_m2": 6.84, "conductance_per_fOhm_m2": 0.1007, "perfect_crystal's_ballistic_conductance_per_fOhm_m2": 0.323, "percent_of_channels_reflected": 68.9, "program's_estimate_of_the_k_sum's_error_in_the_conductance_percent": 0.8}}, "range_across_methods_as_percent_of_their_mean": 4.9, "resistivity_that_one_such_boundary_across_a_line_every_10_nm_would_add_uOhm_cm": {"r²SCAN": 69.6, "PBEsol": 66.3, "LAK": 68.4}, "copper_calculated_likewise": {"boundary": "Σ5 (210)[001] symmetric tilt boundary", "specific_resistance_fOhm_m2": {"r²SCAN": 0.142, "PBEsol": 0.14, "LAK": 0.146}, "this_boundary's_over_that": {"r²SCAN": 49, "PBEsol": 47, "LAK": 47}}, "the_boundary": {"about": "In r²SCAN, for the clean boundary in the periodic bicrystal. A bond joins unlike atoms within 2.7 Å. An atom is disturbed if its neighbours lie, as a root mean square, over a tenth of the shortest bond from their places in either grain.", "lattice_constants_A": [4.328, 4.328, 4.328], "energy_J_m2": 2.464, "excess_volume_A3_per_A2": 0.14, "repeat's_area_A2": 33.8, "the_boundary's_plane_is": "no mirror or glide plane", "disturbed_atoms_per_nm2": 47.4, "net_bonds_missing_per_nm2": 0.0, "shortest_distances_A": {"bicrystal": {"C–C": 1.45, "C–Ti": 1.99, "Ti–Ti": 2.53}, "bulk": {"C–C": 3.06, "C–Ti": 2.16, "Ti–Ti": 3.06}}}, "its_electrons": {"method": "r²SCAN", "percent_reflected_at_0.15_eV_below_the_Fermi_level_at_it_and_0.15_eV_above": [74, 70, 62], "least_and_most_Bader_charge_e": {"between_the_crystals": {"C": [-1.83, -1.24], "Ti": [1.61, 1.79]}, "in_the_lower_crystal": {"C": -1.79, "Ti": 1.79}}}, "structure": {"repeat_in_the_plane_A": [[4.3276, 0.0, 0.0], [-2.1638, 7.8016, 0.0]], "lower_crystal": {"fills_the_heights_below_A": 3.068, "vectors_A": [[-4.3276, 0.0, 0.0], [-2.1638, -7.8016, 0.0], [0.0, 3.0006, 0.6001]], "atoms_A": [["Ti", 0.966, 2.401, 5.769], ["C", 3.13, 1.8, 8.769]]}, "atoms_between_A": [["C", -1.197, 6.003, 3.364], ["Ti", 0.966, 6.004, 3.364], ["C", 0.966, 1.2, 3.966], ["Ti", 3.13, 1.201, 3.961], ["C", 0.966, 4.202, 4.565], ["Ti", 3.13, 4.2, 4.56], ["C", 0.967, 7.202, 5.171], ["Ti", -1.198, 7.204, 5.157], ["C", 3.13, 2.396, 5.77], ["Ti", 0.968, 2.392, 5.758], ["Ti", 0.965, 5.41, 6.339], ["C", -1.198, 5.408, 6.362], ["C", 0.968, 0.598, 6.978], ["Ti", 3.129, 0.599, 6.972], ["Ti", 3.132, 3.58, 7.529], ["C", 0.968, 3.599, 7.572], ["Ti", -1.202, 6.616, 8.115], ["C", 0.961, 6.615, 8.204], ["Ti", 0.976, 1.783, 8.794], ["C", 3.142, 1.78, 8.809], ["Ti", 0.961, 4.756, 9.247], ["C", -1.2, 4.8, 9.299], ["Ti", 3.1, 0.059, 10.035], ["C", 0.953, 0.058, 10.085], ["C", 1.021, 2.956, 10.572], ["Ti", 3.185, 2.974, 10.576], ["Ti", -1.302, 5.984, 10.893], ["C", 0.839, 6.201, 11.452], ["C", 3.246, 1.353, 12.138], ["C", -1.082, 4.322, 12.138], ["Ti", 1.082, 1.309, 12.138], ["Ti", 1.082, 4.194, 12.138], ["C", 1.325, 6.201, 12.823], ["Ti", -0.862, 5.984, 13.383], ["Ti", 3.306, 2.974, 13.699], ["C", 1.142, 2.956, 13.703], ["C", 1.211, 0.058, 14.191], ["Ti", 3.392, 0.059, 14.24], ["C", -0.964, 4.8, 14.977], ["Ti", 1.203, 4.756, 15.029], ["C", 3.349, 1.78, 15.466], ["Ti", 1.187, 1.783, 15.482], ["C", 1.203, 6.615, 16.071], ["Ti", -0.962, 6.616, 16.16], ["C", 1.196, 3.599, 16.703], ["Ti", -0.968, 3.58, 16.747], ["Ti", 3.362, 0.599, 17.303], ["C", 1.196, 0.598, 17.297], ["C", -0.966, 5.408, 17.914], ["Ti", 1.199, 5.41, 17.937], ["C", 3.361, 2.396, 18.505], ["Ti", 1.196, 2.392, 18.517], ["C", 1.197, 7.202, 19.104], ["Ti", -0.965, 7.204, 19.118], ["C", 1.198, 4.202, 19.711], ["Ti", -0.966, 4.2, 19.716], ["C", 1.198, 1.2, 20.31], ["Ti", 3.361, 1.201, 20.314], ["C", -0.967, 6.003, 20.911], ["Ti", 1.198, 6.004, 20.911]], "upper_crystal": {"fills_the_heights_above_A": 21.207, "vectors_A": [[4.3276, 0.0, 0.0], [2.1638, 7.8016, 0.0], [0.0, -3.0006, 0.6001]], "atoms_A": [["Ti", 1.197, 5.401, 17.907], ["C", -0.966, 6.001, 20.907]]}}, "run_times": ["r²SCAN relaxation between two leads, in our DFT code (108 atoms): 10 s on one H100.", "r²SCAN transmission in our DFT code (228 atoms): 215 s on one H100.", "PBEsol transmission in our DFT code (228 atoms): 219 s on one H100.", "LAK transmission in our DFT code (228 atoms): 326 s on one H100."]}